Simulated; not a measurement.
{"formula": "RbAuI6", "space_group": "P-1", "property": "spin–orbit splittings at the band edges", "method": {"name": "r²SCAN with spin–orbit coupling", "program": "dft", "known_error": "In our tests on 11 semiconductors with no atom heavier than tellurium, r²SCAN's split-off energies were typically 5% under the measured ones (in Carrier and Wei, arXiv:cond-mat/0403409), while its gaps are usually too narrow, and its spin splittings have had only one test against measurement (Sakano et al., arXiv:1205.3005)."}, "notes": ["The bands, and so the gap, were made self-consistent with spin–orbit coupling, with no atom moved.", "The crystal has an inversion, which with time reversal keeps every level twofold, so no band's spins are split.", "Coordinates of k are in the reciprocal axes of the conventional cell."], "caution": "The crystal's structure or ground state is in some doubt; see the notes after the results.", "structure": {"cell": {"a": 6.009, "b": 7.524, "c": 7.687, "alpha": 98.57, "beta": 97.78, "gamma": 104.6}, "sites": [["Rb", "1a", 0, 0, 0], ["Au", "1f", 0.5, 0, 0.5], ["I", "2i", 0.2137, 0.5696, 0.1209], ["I", "2i", 0.2662, 0.2367, 0.6149], ["I", "2i", 0.3861, 0.8011, 0.7479]], "relaxed_in": "r²SCAN+rVV10", "starting_structure": "a guess, made by putting other elements into another crystal's structure, and relaxing or resizing it with learned potentials"}, "values": {"r²SCAN_gap_without_the_coupling_eV": 0.82, "r²SCAN_gap_with_the_coupling_eV": 0.74, "valence_top_at": "zone-boundary point k = (0.5, 0, −0.5)", "conduction_bottom_at": "near k = (−0.12, 0.43, 0.34)", "valence_spin_splitting_meV": 0, "valence_spin_splitting_coefficient_α_eV_Å": 0, "conduction_spin_splitting_meV": 0, "conduction_spin_splitting_coefficient_α_eV_Å": 0}, "ground_state": {"method": "r²SCAN+rVV10", "program": "dft", "energy_above_hull_meV_per_atom": 6, "magnetic_order": "none"}, "notes_on_the_results": {"notes": ["Without the coupling, neither edge is a threefold level that lies clear of the other bands, so no split-off energy is given.", "The remaining notes are on the crystal's structure and ground state.", "The crystal's relaxation moved far from the starting structure.", "Learned potentials relaxed some other structures of this formula and put them higher, and DFT didn't calculate them, so one may still be lower.", "In our tests on compounds of Rh, Ir, Pd, Pt or Au with oxygen or a halogen, so narrow a gap in r²SCAN+rVV10 was typically 45 to 65% narrower than HSE06's, which may itself be too wide."]}, "run_times": {"this_property": ["r²SCAN single point, 2 runs (8 atoms): 18 s (36 k-points) and 94 s (120 k-points) on 4 vCPUs (Intel Xeon).", "r²SCAN single point with band energies, 2 runs (8 atoms, 80 k-points): 10 s (bands at 59 k-points) and 19 s (bands at 216 k-points) on 16 vCPUs (Intel Xeon).", "r²SCAN single point with band energies (8 atoms, 80 k-points, bands at 30 k-points): 85 s on 4 vCPUs (Intel Xeon).", "r²SCAN+SOC single point with band energies (8 atoms, 60 k-points, with a search for the band edges over many further k-points): 30 s on 16 vCPUs (Intel Xeon).", "Together these used 29 vCPU-minutes."]}}